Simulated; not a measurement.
{"formula": "Sr2PtCu3Sn4", "space_group": "P-4m2", "property": "orbital make-up of the electronic states", "method": {"name": "r²SCAN, with Löwdin's projections of the states", "program": "our DFT code", "known_error": "In our tests on 61 crystals, our DFT code and VASP agreed within 0.05 eV on a centre and 1 point on a share nine times in ten, but another choice of orbitals often changes a share by 10 to 60% of itself, and typically moves a centre by 0.1 eV, or by 0.3 for an early metal's d and 0.7 for a metal's p."}, "notes": ["Our DFT code projects the states on free atoms' orbitals, made orthogonal by Löwdin's method, and our own script averages over energy, so counts and shares are approximate.", "A shell's centre is the mean energy of the middle 80% of its filled states, over all its element's atoms, and its marks are the means around their 10% and 90% points. Its count includes its share of the bonds, so a formally empty shell has one too.", "Energies are from the Fermi level, and states are counted down to −12 eV, or −17 for Sn 5s and Sn 5p. A shell may have gaps between its marks, so its centre is a mean and needn't be a level. Weight in a distant band can pull a mark far out, and the centre too.", "Densities of states are of both spins, and are converged to about 5%, except beside narrow peaks and in dips. Those at the Fermi level are averaged over about 0.1 eV, so beside a steep edge they take in its tail.", "The rest of the states lies in shells that aren't named, such as most elements' outer s, or in no orbital, as between the atoms. Most metals' empty p shells aren't projected on, so their neighbours' counts and shares take in part of that weight.", "The empty d shell of Sr is projected on for the shares, and not for the counts.", "The d shell of Sr is wide enough to take in part of the neighbours' states, so its weight at the Fermi level can be too high.", "These states are calculated without spin–orbit coupling, which would split Pt 5d and Sn 5p."], "values": {"filled_shells": {"Pt 5d": {"electrons_per_atom": 9.2, "centre_eV": -3.36, "lower_mark_eV": -4.7, "upper_mark_eV": -1.7}, "Cu 3d": {"electrons_per_atom": 9.8, "centre_eV": -3.21, "lower_mark_eV": -3.9, "upper_mark_eV": -2.5}, "Sn 5s": {"electrons_per_atom": 1.6, "centre_eV": -7.49, "lower_mark_eV": -9.6, "upper_mark_eV": -2.3}, "Sn 5p": {"electrons_per_atom": 3.2, "centre_eV": -2.82, "lower_mark_eV": -5.8, "upper_mark_eV": -0.5}}, "states_at_the_fermi_level_per_eV_per_atom": 0.41, "mean_states_per_eV_per_atom_in_ranges_from_the_fermi_level": {"−1.5 to 0 eV": 0.48, "−0.3 to 0 eV": 0.43, "0 to 0.3 eV": 0.41, "0 to 1.5 eV": 0.33}, "shares_at_the_fermi_level_percent": {"Sn 5p": 46, "Sr 4d": 20, "Pt 5d": 9, "Cu 3d": 8, "Sn 5s": 7, "the rest": 10}, "states_at_the_fermi_level_per_eV_per_atom_of_its_element": {"Sr 4d": 0.41, "Pt 5d": 0.35, "Cu 3d": 0.11, "Sn 5s": 0.068, "Sn 5p": 0.47}}, "structure": {"cell": {"a": 4.575, "c": 10.718}, "sites": [["Sr", "2g", 0, 0.5, 0.2416], ["Pt", "1a", 0, 0, 0], ["Cu", "1b", 0.5, 0.5, 0], ["Cu", "2g", 0, 0.5, 0.632], ["Sn", "1c", 0.5, 0.5, 0.5], ["Sn", "1d", 0, 0, 0.5], ["Sn", "2g", 0, 0.5, 0.8747]], "relaxed_in": "r²SCAN", "starting_structure": "a calculated one from the Alexandria database"}, "ground_state": {"method": "r²SCAN", "program": "our DFT code", "energy_above_hull_meV_per_atom": 45, "magnetic_order": "none"}, "notes_on_the_results": {"notes": ["Within 1.5 eV of the Fermi level the density of states, per eV and atom and averaged over about 0.1 eV, is highest (0.63) at the lower end of that range. Within 1.5 eV of the Fermi level it is lowest (0.24) at +1.20 eV."]}, "run_times": {"this_property": ["Our DFT code, r²SCAN single point with density of states, 2 runs (10 atoms, 256 k-points, 1,176-point k-mesh for the density of states): 40 to 47 s each on 16 vCPUs (AMD EPYC).", "Of these, the runs added for the analysis of the shells (methods run: r²SCAN) used 11 vCPU-minutes.", "Of these, the runs added for the analysis of the Fermi level (methods run: r²SCAN) used 13 vCPU-minutes.", "A calculation may also rest on runs that weren't added for it."]}}